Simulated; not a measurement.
{"formula": "K2MnF6", "space_group": "P6_3mc", "property": "Bader charges", "method": {"name": "r²SCAN+U (U = 1.7 eV on Mn), with Bader's analysis of the density", "program": "our DFT code", "known_error": "In our tests on over 100 crystals, our DFT code's and VASP's mean charges of an element differed by 0.01 e in the median, and by about 0.3 e at most, in perchlorates, where our DFT code's match a calculation with all the electrons."}, "notes": ["A Bader charge is not an oxidation state: in a salt it's usually smaller, and in an alloy it also counts how the atoms share the space.", "Our own script averages the atoms' charges, and gives any maximum of the density on a bond between two like atoms of a non-metal or metalloid to those atoms.", "The remaining notes are on the crystal's structure and ground state.", "In our tests on five chlorides and bromides, the gap in r²SCAN with a U was up to 1.5 eV too narrow. We have tested no fluoride, whose gap may be several eV too narrow.", "r²SCAN+U can choose the wrong magnetic order, or give one to a crystal that really has none."], "caution": "The crystal's structure or ground state is in some doubt; see the notes after the results.", "structure": {"cell": {"a": 5.679, "c": 9.236}, "sites": [["K", "2a", 0, 0, 0], ["K", "2b", "1/3", "2/3", 0.2271], ["Mn", "2b", "1/3", "2/3", 0.8443], ["F", "6c", 0.1794, 0.8206, 0.7362], ["F", "6c", 0.4825, 0.5175, 0.9592]], "relaxed_in": "r²SCAN+U (U = 1.7 eV on Mn)", "starting_structure": "a calculated one from the Materials Project"}, "values": {"mean_charges_e": {"K": 0.91, "Mn": 2.25, "F": -0.68}, "mean_basin_volumes_Å3": {"K": 18.3, "Mn": 6.1, "F": 14.4}}, "ground_state": {"method": "r²SCAN+U", "program": "our DFT code", "energy_above_hull_meV_per_atom": 0, "magnetic_order": "ferromagnetic", "kind_of_order_is_decided_in_this_method": false}, "notes_on_the_results": {"notes": ["The remaining notes are on the crystal's structure and ground state.", "The magnetic order is undecided, since the lowest states are too close to rank with confidence.", "The gap depends on the order: in r²SCAN+U and on the same k-points, another state, with opposed spins and no net moment, has a gap that is 0.07 eV wider."]}, "run_times": {"this_property": ["Our DFT code, r²SCAN+U single point with Bader charges (18 atoms, 192 k-points, spin-polarised): 82 s on 4 vCPUs (AMD EPYC)."]}}